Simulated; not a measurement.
{"formula": "Sc2RuInC", "space_group": "P4/mmm", "property": "Bader charges", "method": {"name": "r²SCAN, with Bader's analysis of the density", "program": "our DFT code", "known_error": "In our tests on over 100 crystals, our DFT code's and VASP's mean charges of an element differed by 0.01 e in the median, and by about 0.3 e at most, in perchlorates, where our DFT code's match a calculation with all the electrons."}, "notes": ["A Bader charge is not an oxidation state: in a salt it's usually smaller, and in an alloy it also counts how the atoms share the space.", "Our own script averages the atoms' charges, and gives any maximum of the density on a bond between two like atoms of a non-metal or metalloid to those atoms.", "Electrons between the atoms, as in an electride, count as an atom's unless the density has a maximum there."], "structure": {"cell": {"a": 4.587, "c": 3.951}, "sites": [["Sc", "2e", 0, 0.5, 0.5], ["Ru", "1a", 0, 0, 0], ["In", "1c", 0.5, 0.5, 0], ["C", "1b", 0, 0, 0.5]], "relaxed_in": "r²SCAN", "starting_structure": "a calculated one from the Alexandria database"}, "values": {"mean_charges_e": {"Sc": 1.57, "Ru": -0.49, "In": -0.99, "C": -1.65}, "mean_basin_volumes_Å3": {"Sc": 10.9, "Ru": 21.3, "In": 27.6, "C": 12.4}}, "ground_state": {"method": "r²SCAN", "program": "our DFT code", "energy_above_hull_meV_per_atom": 12, "magnetic_order": "none"}, "run_times": {"this_property": ["Our DFT code, r²SCAN single point with Bader charges (5 atoms, 1,024 k-points): 13 s on 4 vCPUs (AMD EPYC)."]}}